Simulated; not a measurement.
{"formula": "La2Pd4In3", "space_group": "Cmce", "property": "plasma frequency and Fermi velocity", "method": {"name": "r²SCAN", "program": "The DFT code and BoltzTraP2 26.3.1", "known_error": "In our tests on 28 metals, its plasma frequencies missed the measured ones by 13% in the median and were mostly too high, most of all in the magnets Fe and FeSn, at 1.7 and 2.6 times the measured."}, "notes": ["BoltzTraP2 interpolated the bands from 1670 irreducible k-points. The sums over the Fermi surface are at 300 K, without spin–orbit coupling. The plasma frequency is Drude's, unscreened. All electrons are taken to have one mean free path λ, which isn't calculated. Correlations that make electrons heavier are left out."], "structure": {"cell": {"a": 6.12, "b": 17.076, "c": 7.466}, "sites": [["La", "8f", 0, 0.1052, 0.4235], ["Pd", "8e", 0.25, 0.4267, 0.25], ["Pd", "8f", 0, 0.1671, 0.0207], ["In", "4a", 0, 0, 0], ["In", "8e", 0.25, 0.2636, 0.25]], "relaxed_in": "r²SCAN", "starting_structure": "a calculated one from the Alexandria database"}, "values": {"plasma_frequency_eV": 2.86, "rms_fermi_velocity_1e5_m_per_s": 3.24, "resistivity_times_mean_free_path_1e-16_ohm_m2": 21.3, "lowest_plasma_frequency_eV": 2.61, "highest_plasma_frequency_eV": 3.15, "resistivity_times_mean_free_path_along_best_axis_1e-16_ohm_m2": 18.0, "resistivity_times_mean_free_path_along_worst_axis_1e-16_ohm_m2": 25.7}, "ground_state": {"method": "r²SCAN", "program": "dft", "energy_above_hull_meV_per_atom": 34, "magnetic_order": "none"}, "notes_on_the_results": {"notes": ["The plasma frequency is 3.15 eV along a, 2.81 along c and 2.61 along b, with a root mean square of 2.86. On their own k-mesh, these sums have 0.65 states per eV and atom at the Fermi level.", "The resistivity times λ is 18.0 × 10⁻¹⁶ Ω m² along a, 21.6 along c and 25.7 along b, with a harmonic mean of 21.3."]}, "run_times": {"this_property": ["r²SCAN single point with band energies, 11 runs (18 atoms, 144 k-points): from 12 s (bands at 42 k-points) to 2.7 min (bands at 557 k-points) on 16 vCPUs, summing to 11 min.", "BoltzTraP2, band interpolation and Boltzmann transport, 5 runs (18 atoms, 8 bands): from 3 s (42 irreducible k-points) to 16 s (1,670 irreducible k-points) on 4 vCPUs (AMD EPYC), summing to 29 s.", "Together these used 3.0 vCPU-hours."]}}